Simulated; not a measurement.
{"formula": "ZrNbP", "space_group": "Pnma", "property": "surface energy and work function", "of": {"face": "(2 1 0)", "termination": "P, with Zr at 0.23 Å beneath it as cut"}, "method": {"name": "r²SCAN on a slab", "program": "dft", "known_error": "In our r²SCAN tests, work functions were 0.2 eV too low on average and up to 0.7 (37 faces of 16 crystals), and five elements' mean surface energies within 21% of measurement; compounds' are untested."}, "notes": ["The surface stress is rough: in our test on one face of a metal, it went from 0.8 to 1.9 N/m with the mesh and the thickness.", "The cut breaks 14.5 Zr–Nb (3.01 to 3.33 Å), 12.1 Zr–Zr (3.36 to 3.70 Å), 9.7 Nb–P (2.55 to 2.69 Å), 9.7 Zr–P (2.72 to 2.77 Å) and 7.3 Nb–Nb (2.80 to 3.58 Å) bonds per nm², for the two new faces together.", "The slab is bare and stoichiometric. A learned potential (PET-OMat) chose its cut and starting positions, from which r²SCAN relaxed it. A reconstruction may have been missed, and no other thickness was tried."], "structure": {"cell": {"a": 6.893, "b": 3.577, "c": 8.32}, "sites": [["Zr", "4c", 0.0357, 0.25, 0.1687], ["Nb", "4c", 0.1383, 0.25, 0.5597], ["P", "4c", 0.2605, 0.25, 0.858]], "relaxed_in": "r²SCAN", "starting_structure": "a measured one from the Crystallography Open Database", "slab": {"atoms": 60, "thickness_A": 12.4, "surface_cell": {"a": 8.32, "b": 9.93, "gamma": 90.0}}}, "values": {"surface_energy_J_per_m2": 2.0, "work_function_eV": 3.89, "tensile_surface_stress_averaged_over_directions_N_per_m": 2.0, "outer_atoms_move_out_from_slab_middle_A": {"P": -0.04}}, "ground_state": {"method": "r²SCAN", "program": "dft", "energy_above_hull_meV_per_atom": 0, "magnetic_order": "none"}, "run_times": {"this_property": ["The learned potential PET-OMat, first guess at the structure, which DFT may not use (12 atoms): 11 s on 4 vCPUs (AMD EPYC).", "The learned potential PET-OMat, screening and relaxations of candidate slabs, 3 runs (at most 112 atoms): from 32 s (1 face) to 4.0 min (14 faces) on 16 vCPUs (AMD EPYC), summing to 5.2 min.", "r²SCAN relaxation in a fixed cell, 3 runs (cell with vacuum): from 54 s (24 atoms, 55 k-points, 6 steps) to 68 s (60 atoms, 20 k-points, 6 steps) on 16 vCPUs (AMD EPYC), summing to 3.0 min.", "r²SCAN single point, 6 runs: from 16 s (12 atoms, 1,024 k-points) to 69 s (60 atoms, 42 k-points, cell with vacuum) on 16 vCPUs (AMD EPYC), summing to 3.9 min.", "Together these used 3.2 vCPU-hours.", "These runs were for 3 cuts of its faces together."]}}